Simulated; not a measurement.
{"formula": "CaCuIn2", "space_group": "Cmcm", "property": "barrier to an atom's migration", "of": {"atom": "Ca", "mechanism": "vacancy", "path": "the easiest that leads in all three directions"}, "method": {"name": "r²SCAN in a supercell, on paths from nudged elastic bands in the learned potential PET-MAD", "program": "The DFT code, with UPET 0.3.1 and ASE 3.30 for the paths", "known_error": ""}, "notes": ["The barrier is the least energy, above the lowest form of one isolated vacancy, at which the hops that were found join into one network in three directions. The energy to make the vacancy, its binding to other defects, and zero-point motion are left out.", "The supercell has 48 atoms and repeats every 10.7 Å, with the crystal's lattice held. The vacancy is neutral, since the crystal is a metal.", "The search follows a limited number of forms and hops, and can miss a lower path.", "Fixed settings of the search for hops, unless a run says otherwise: BFGS relaxes the defect's forms to 0.015 eV/Å or for 150 steps, whichever comes first. Each hop is first relaxed halfway along, in up to 5 of the roomiest ways past the atoms in between. Only hops that may bear on a barrier, and a few more, get a band, by one of those ways. Another way gets one only if its middle lies below that band's top, so a lower way can be missed. A band starts with 5 to 9 images between its ends, and has springs of 1 eV/Å² and the improved tangent. FIRE moves it to 0.3 eV/Å or for 25 steps, and then, with its top image climbing and looser limits for the others, to 0.04 eV/Å or for 80 steps. A band that passes a resting place is split there. A top image that hasn't settled is then moved on its own, by BFGS. A hop is given up if its ends relax to other places, if over 0.12 eV/Å is left on its top image, or if an atom jumps over 2.2 Å between images. In a larger cell BFGS relaxes each form and saddle to 0.01 eV/Å or for 110 steps, with a saddle kept from moving along its unstable mode, or along its band if none is found. It counts as lost there if its fastest atom's distance to one of its 4 nearest neighbours changes by over 0.3 Å. Any band still running 120 minutes into the search is stopped, and so is any relaxation at 180 minutes.", "Fixed settings of the denser bands in PET-MAD: up to 12 hops that still have no saddle, and may decide the easiest path or the barrier that was asked for, get such bands from two starts, and keep the lower. Those have 7 to 35 images between their ends, whatever number the run has set, and springs of 5 eV/Å². FIRE moves them whole for up to 250 steps, and only then do their top images climb, by BFGS. They are given up 220 minutes into the search, and in this potential the search's other two limits on time are 180 minutes longer than usual.", "Fixed settings of DFT's correction of a hop: it takes up to 10 quasi-Newton steps, which start from the potential's force constants and move no atom over 0.2 Å. They end once the next is predicted to change the energy by under 0.02 eV, or 0.06 after the last that is allowed, and that change is added. A saddle whose first forces reach 0.15 eV/Å (rms) is also tested by a step off it, if any step is left."], "caution": "Some of these results are doubtful; see the notes after them.", "values": {"barrier_in_all_three_directions_eV": 3.28, "hops_calculated_in_DFT": [{"between": "two Ca sites", "length_Å": 5.81, "direction": "along ⟨110⟩", "saddle_above_the_lowest_form_eV": 3.28}], "neighbours_of_the_moving_atom": {"at_the_limiting_saddle": "1 Cu at 2.69 Å and 7 In at 2.95 to 3.38 Å", "nearest_other_atom_there": "Ca at 3.44 Å", "nearest_Cu_when_it_is_on_its_lattice_site": "3 at 3.03 to 3.22 Å"}, "by_the_learned_potential_alone": {"barrier_in_all_three_directions_without_size_correction_eV": 3.26, "energies_along_the_limiting_hop_without_size_correction_eV": [0.0, 0.56, 1.16, 0.91, 0.61, 2.55, 3.26, 2.77, 1.63, 0.83, 1.51, 2.17, 1.33, 0.0], "limiting_hop_bows_by_Å": 1.1}}, "structure": {"cell": {"a": 4.432, "b": 10.74, "c": 7.431}, "sites": [["Ca", "4c", 0, 0.067, 0.25], ["Cu", "4c", 0, 0.7846, 0.25], ["In", "8f", 0, 0.3557, 0.0516]], "relaxed_in": "r²SCAN", "starting_structure": "a measured one from the Crystallography Open Database"}, "ground_state": {"method": "r²SCAN", "program": "dft", "energy_above_hull_meV_per_atom": 39, "magnetic_order": "none"}, "notes_on_the_results": {"notes": ["The potential's own figures and the neighbours at the saddle come from structures that the learned potential PET-MAD relaxed and DFT didn't. The potential was trained on r²SCAN.", "For the vacancy and the saddle, DFT's energy is that of a structure which the potential relaxed and DFT didn't, since DFT's forces on it were already small. The path also needs 1 other kind of hop, with a lower saddle, which this calculation left to the potential. Only hops between Ca's own sites were tried, though in an alloy a path through another element's may be lower. The search tries no hop longer than 6.3 Å, and the 3.28 eV hop is nearly that long, so it may have missed a lower path.", "The barrier isn't corrected for the strain between the defect and its periodic copies, which is often worth 0.1 eV. The potential's correction, from a cell of 288 atoms (18.9 Å), wasn't applied, since not every form and saddle could be followed into that cell. With the larger cell's energies, the potential's own barrier would go from 3.26 to 2.98 eV. No elastic band was run there, and its forms and saddles were only relaxed again, so one of them may have turned into another.", "In the potential, and before any correction for the cell's size, the limiting hop has a resting place on the way, 2.43 eV below the saddle.", "On the potential's vacancy and saddle, r²SCAN found forces of 0.04 eV/Å (rms), for which the change from relaxing, under 0.02 eV, was only estimated.", "Of 5 candidate hops, the potential has a finished band for 4. The search dropped 1 of the 5 beforehand, for lying over about 5 eV halfway or for sliding to another resting place. With no correction for the cell's size, it has the limiting hop's top at 3.26 eV. The lowest hops that this calculation left to the potential are one of 3.98 Å in the bc plane, with its top at 1.34 eV; one of 4.43 Å along a, at 2.52 eV; one of 5.85 Å, at 4.67 eV.", "The easiest path, which crosses the crystal along c, takes 1.23 eV with a size correction, by a calculation that rests partly on structures which only the potential relaxed.", "The potential's own barrier is rough, as any over 3 eV is, since a potential learns few cells that are so squeezed.", "In the supercell the potential has 1.34 eV for the saddle that limits its own easiest path, and on the same structures, with no atom moved, a second potential, PET-OMat, has 1.26 eV."]}, "run_times": {"this_property": ["The learned potential PET-MAD, relaxations and nudged elastic bands for a vacancy's hops, then single points of the smaller cell in PET-OMat (47 atoms, at least 4 paths, minima and saddles relaxed again with 287 atoms): 14 min on 16 vCPUs (AMD EPYC).", "The learned potential PET-MAD, finite-difference Hessian to precondition DFT's steps, 2 runs (47 atoms): 31 to 42 s each on 4 vCPUs (AMD EPYC).", "r²SCAN single point, 2 runs (47 atoms, 72 k-points): 58 s to 2.9 min each on 16 vCPUs (AMD EPYC).", "Together these used 4.8 vCPU-hours."]}}